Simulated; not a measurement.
{"formula": "Rb3EuV2O8", "space_group": "P-3m1", "property": "orbital make-up of the electronic states", "method": {"name": "r²SCAN, with Löwdin's projections of the states", "program": "our DFT code", "known_error": "In our tests on 61 crystals, our DFT code and VASP agreed within 0.05 eV on a centre and 1 point on a share nine times in ten, but another choice of orbitals often changes a share by 10 to 60% of itself, and typically moves a centre by 0.1 eV, or by 0.3 for an early metal's d and 0.7 for a metal's p."}, "notes": ["Our DFT code projects the states on free atoms' orbitals, made orthogonal by Löwdin's method, and our own script averages over energy, so counts and shares are approximate.", "The remaining notes are on the crystal's structure and ground state.", "r²SCAN puts Eu's filled 4f levels too high, which narrows the gap of a compound of divalent Eu or closes it, and its volume can be 5% too small. It also binds trivalent Eu too weakly, by about 0.6 eV for each Eu atom beyond its usual error, in our test against measurement.", "Beside the open 4f shell of trivalent Ce, Eu or Yb, the gap in r²SCAN usually opens at the 4f levels, and was 4 to 8 times too narrow in our tests on five oxides.", "r²SCAN can choose the wrong magnetic order, or give one to a crystal that really has none."], "caution": "The crystal's structure or ground state is in some doubt; see the notes after the results.", "structure": {"cell": {"a": 6.066, "c": 7.85}, "sites": [["Rb", "1a", 0, 0, 0], ["Rb", "2d", "1/3", "2/3", 0.3043], ["Eu", "1b", 0, 0, 0.5], ["V", "2d", "1/3", "2/3", 0.7479], ["O", "2d", "1/3", "2/3", 0.9579], ["O", "6i", 0.1779, 0.8221, 0.6726]], "relaxed_in": "r²SCAN", "starting_structure": "a calculated one, made by putting other elements into a structure from the Materials Project or the Crystallography Open Database and relaxing it with the learned potential PET-OMat"}, "values": {"filled_shells": null, "shares_of_the_band_edges_percent": null}, "ground_state": {"method": "r²SCAN", "program": "our DFT code", "energy_above_hull_meV_per_atom": 0, "magnetic_order": "ferromagnetic", "kind_of_order_is_decided_in_this_method": false}, "notes_on_the_results": {"notes": ["A run for this analysis departs from the ground state's: the bands overlap by at least 0.07 eV where they had a gap of 0.69, though this report still divides filled states from empty ones at the valence-band top. So one of the two isn't converged, or they are in different states. For that reason its figures, which follow, don't count as the crystal's values. Filled states per atom, of the shells that this analysis covers, with their centre, and in brackets their mean energies around the 10% and the 90% mark: Rb 4p, 6.0 electrons at −9.31 eV (−9.50 to −9.17); Eu 5d, 1.2 electrons at −2.99 eV (−5.45 to −1.40); Eu 4f, 6.5 electrons at −0.89 eV (−2.00 to −0.03); V 3d, 3.0 electrons at −3.27 eV (−3.80 to −2.63); O 2p, 4.9 electrons at −2.20 eV (−3.59 to −0.80). Energies are from the valence-band top, and states are counted down to −12 eV, or −17 for Rb 4p. A shell may have gaps between its marks, and a little weight in a distant band can pull either one far out. The d shell of Eu is wide enough to take in part of its neighbours' states, so its count can be too high.", "A run for this analysis departs from the ground state's: the bands overlap by at least 0.07 eV where they had a gap of 0.69, though this report still divides filled states from empty ones at the valence-band top. So one of the two isn't converged, or they are in different states. For that reason its figures, which follow, don't count as the crystal's values. States within 0.3 eV of the valence-band top: 85% Eu 4f, 12% O 2p and 2% V 3d. The highest filled state itself is 83% Eu 4f, 13% O 2p and 2% V 3d. States within 0.3 eV of the conduction-band bottom: 84% Eu 4f, 12% O 2p and 1% V 3d. The lowest empty state itself is 83% Eu 4f, 12% O 2p and 2% V 3d. The analysis covers only Eu 5d, Eu 4f, V 3d and O 2p, so any other shell, such as the s of Rb, Eu and V, counts among the other orbitals, however large its part. The other spin's edge lies 0.37 eV below the top and 2.90 eV above the bottom. The top and the bottom have the same spin.", "The remaining notes are on the crystal's structure and ground state.", "Its Eu has a moment of about 6 μB, which marks it as trivalent, or nearly so. The real trivalent ion has no moment in its ground state, since its orbital moment, which is left out here, cancels its spin. r²SCAN also puts its one empty majority-spin 4f level at or just above the Fermi level, which closes any real gap or makes it far too narrow.", "The magnetic order is undecided, since the lowest states are too close to rank with confidence."]}, "run_times": {"this_property": ["Our DFT code, r²SCAN single point with density of states, 2 runs (14 atoms, 847-point k-mesh for the density of states, spin-polarised): 38 s (144 k-points) and 72 s (384 k-points) on 16 vCPUs (Intel Xeon)."]}}